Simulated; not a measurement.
{"formula": "ScSI", "space_group": "Pmmn", "property": "formation and cohesive energy", "units": {"formation energy": "eV per atom", "cohesive energy": "eV per atom"}, "notes": ["These energies are for 0 K, without zero-point motion, and without spin–orbit coupling unless their method names it.", "The starting structure is a calculated one, made by putting other elements into a structure from the Materials Project or the Crystallography Open Database and relaxing it with the learned potential PET-OMat, with 6 atoms in the primitive cell.", "A method without structure_from relaxed the crystal itself. Its time sums all of its runs on this crystal, with any search of magnetic orders. A method with structure_from starts from that ground state, whose runs its time leaves out, and so does one with relaxed_again_from, which then relaxes the crystal by its own method. Runs on elements and free atoms, which many crystals share, are mostly left out too. Machines differ, so like runs' times can differ severalfold. K-points are counted before symmetry."], "caution": "Some of these results are doubtful; see the notes after them.", "calculated": {"the local density approximation": [{"method": "LDA", "program": "our DFT code", "notes": ["Its PAW files were made for PBE, and in tests two programs' LDA formation energies typically differed by 0.01 eV per atom, and by 0.02 in oxides."], "values": {"formation energy": -1.7}, "vCPU_hours": 0.066, "longest_run": "Our DFT code, LDA relaxation (6 atoms, 36 k-points, 7 steps): 10 s on 4 vCPUs (Intel Xeon)"}], "GGAs": [{"method": "BLYP", "program": "our DFT code", "caution": "Some of these results are doubtful; see the notes after them.", "values": {"formation energy": -1.74}, "vCPU_hours": 0.17, "longest_run": "Our DFT code, BLYP relaxation (6 atoms, 48 k-points, 26 steps): 55 s on 4 vCPUs (Intel Xeon)", "notes_on_the_results": {"notes": ["Its layers, chains or molecules are all but unbound in this functional, so its volume probably depends on where the relaxation stopped."]}}, {"method": "PBE", "program": "VASP 6.6.1", "values": {"formation energy": -1.657}}, {"method": "PBE", "program": "our DFT code", "values": {"formation energy": -1.663}, "vCPU_hours": 0.054, "longest_run": "Our DFT code, PBE relaxation (6 atoms, 180 k-points, 4 steps): 9 s on 4 vCPUs (AMD EPYC)"}, {"method": "PBEsol", "program": "our DFT code", "values": {"formation energy": -1.675}, "vCPU_hours": 0.061, "longest_run": "Our DFT code, PBEsol single point (6 atoms, 48 k-points, spin-polarised): 9 s on 4 vCPUs (Intel Xeon)"}, {"method": "PBEsol", "program": "VASP 6.6.1", "values": {"formation energy": -1.67}}, {"method": "revPBE", "program": "our DFT code", "caution": "Some of these results are doubtful; see the notes after them.", "values": {"formation energy": -1.629}, "vCPU_hours": 0.093, "longest_run": "Our DFT code, revPBE relaxation (6 atoms, 48 k-points, 12 steps): 19 s on 4 vCPUs (Intel Xeon)", "notes_on_the_results": {"notes": ["Its formation energy is from hcp Sc (space group P6_3/mmc, ferromagnetic in revPBE, unlike the real metal), orthorhombic S₈ (space group Fddd) and solid I₂ (space group Cmce)."]}}, {"method": "RPBE", "program": "our DFT code", "values": {"formation energy": -1.622}, "vCPU_hours": 0.069, "longest_run": "Our DFT code, RPBE single point with band energies (6 atoms, 40 k-points, bands at 84 k-points): 12 s on 4 vCPUs (Intel Xeon)", "notes_on_the_results": {"notes": ["Its formation energy is from hcp Sc (space group P6_3/mmc, ferromagnetic in RPBE, unlike the real metal), orthorhombic S₈ (space group Fddd) and solid I₂ (space group Cmce)."]}}], "GGAs with dispersion forces": [{"method": "BEEF-vdW", "program": "VASP 6.6.1", "values": {"formation energy": -1.676}, "notes_on_the_results": {"notes": ["Its formation energy is from hcp Sc (space group P6_3/mmc, ferromagnetic in BEEF-vdW, unlike the real metal), orthorhombic S₈ (space group Fddd) and solid I₂ (space group Cmce)."]}}, {"method": "optB86b-vdW", "program": "VASP 6.6.1", "values": {"formation energy": -1.714}}, {"method": "optB88-vdW", "program": "VASP 6.6.1", "values": {"formation energy": -1.755}}, {"method": "PBE+D3", "program": "our DFT code", "values": {"formation energy": -1.68}, "vCPU_hours": 0.074, "longest_run": "Our DFT code, PBE+D3 relaxation (6 atoms, 210 k-points, 3 steps): 12 s on 4 vCPUs (Intel Xeon)"}, {"method": "rev-vdW-DF2", "program": "VASP 6.6.1", "values": {"formation energy": -1.711}}, {"method": "revPBE+D3", "program": "our DFT code", "caution": "Some of these results are doubtful; see the notes after them.", "values": {"formation energy": -1.69}, "vCPU_hours": 0.077, "longest_run": "Our DFT code, revPBE+D3 single point (6 atoms, 48 k-points, spin-polarised): 12 s on 4 vCPUs (Intel Xeon)"}, {"method": "rVV10", "program": "VASP 6.6.1", "caution": "Some of these results are doubtful; see the notes after them.", "values": {"formation energy": -1.675}}, {"method": "vdW-DF-cx", "program": "VASP 6.6.1", "values": {"formation energy": -1.704}}, {"method": "vdW-DF2", "program": "VASP 6.6.1", "values": {"formation energy": -1.761}}, {"method": "vdW-DF3-opt2", "program": "VASP 6.6.1", "values": {"formation energy": -1.711}}], "meta-GGAs": [{"method": "LAK", "program": "VASP 6.6.1", "values": {"formation energy": -1.822}, "notes_on_the_results": {"notes": ["Its formation energy is from hcp Sc (space group P6_3/mmc, ferromagnetic in LAK, unlike the real metal), orthorhombic S₈ (space group Fddd) and solid I₂ (space group Cmce)."]}}, {"method": "MS2", "program": "VASP 6.6.1", "values": {"formation energy": -1.774}, "notes_on_the_results": {"notes": ["Its formation energy is from hcp Sc (space group P6_3/mmc, ferromagnetic in MS2, unlike the real metal), orthorhombic S₈ (space group Fddd) and solid I₂ (space group Cmce)."]}}, {"method": "revTPSS", "program": "VASP 6.6.1", "notes": ["In our tests this functional took one or more elements, which it isn't run on, to energies that seem too low by over 0.1 eV per atom. A compound could do the same."], "values": {"formation energy": -1.731}}, {"method": "r²SCAN", "program": "our DFT code", "values": {"formation energy": -1.883, "cohesive energy": 4.63}, "vCPU_hours": 0.083, "longest_run": "Our DFT code, r²SCAN relaxation (6 atoms, 210 k-points, 4 steps): 19 s on 4 vCPUs (Intel Xeon)"}, {"method": "r²SCAN", "program": "VASP 6.6.1", "values": {"formation energy": -1.884, "cohesive energy": 4.62}}, {"method": "r²SCAN", "program": "ABINIT 10.8.3", "values": {"formation energy": -1.891}}, {"method": "r²SCAN+D3", "program": "our DFT code", "values": {"formation energy": -1.885}, "vCPU_hours": 0.078, "longest_run": "Our DFT code, r²SCAN+D3 relaxation (6 atoms, 48 k-points, 7 steps): 15 s on 4 vCPUs (Intel Xeon)", "notes_on_the_results": {"notes": ["Its formation energy is from hcp Sc (space group P6_3/mmc, ferromagnetic in r²SCAN+D3, unlike the real metal; the moments lower it by about 40 meV per atom), orthorhombic S₈ (space group Fddd) and solid I₂ (space group Cmce)."]}}, {"method": "r²SCAN+D4", "program": "our DFT code", "values": {"formation energy": -1.892}, "vCPU_hours": 0.06, "longest_run": "Our DFT code, r²SCAN+D4 relaxation (6 atoms, 210 k-points, 4 steps): 10 s on 4 vCPUs (AMD EPYC)", "notes_on_the_results": {"notes": ["Its formation energy is from hcp Sc (space group P6_3/mmc, ferromagnetic in r²SCAN+D4, unlike the real metal; the moments lower it by about 40 meV per atom), orthorhombic S₈ (space group Fddd) and solid I₂ (space group Cmce)."]}}, {"method": "r²SCAN+rVV10", "program": "our DFT code", "values": {"formation energy": -1.88, "cohesive energy": 4.79}, "vCPU_hours": 0.12, "longest_run": "Our DFT code, r²SCAN+rVV10 relaxation (6 atoms, 48 k-points, 7 steps): 21 s on 4 vCPUs (AMD EPYC)", "notes_on_the_results": {"notes": ["Its formation energy is from hcp Sc (space group P6_3/mmc, ferromagnetic in r²SCAN+rVV10, unlike the real metal; the moments lower it by about 40 meV per atom), orthorhombic S₈ (space group Fddd) and solid I₂ (space group Cmce)."]}}, {"method": "SCAN", "program": "VASP 6.6.1", "values": {"formation energy": -1.863}, "notes_on_the_results": {"notes": ["Its formation energy is from hcp Sc (space group P6_3/mmc, ferromagnetic in SCAN, unlike the real metal), orthorhombic S₈ (space group Fddd) and solid I₂ (space group Cmce)."]}}, {"method": "r²SCAN+rVV10, corrected for spin–orbit coupling", "program": "our DFT code", "structure_from": "r²SCAN+rVV10", "spin_orbit_shift_from": {"formation energy": "r²SCAN+rVV10+SOC in our DFT code"}, "values": {"formation energy": -1.872}, "vCPU_hours": 0.049, "longest_run": "Our DFT code, r²SCAN+rVV10+SOC single point with band energies (6 atoms, 36 k-points, bands at 14 k-points): 16 s on 4 vCPUs (Intel Xeon Platinum 8259CL)", "notes_on_the_results": {"notes": ["Its formation energy is from hcp Sc (space group P6_3/mmc, ferromagnetic in r²SCAN+rVV10, unlike the real metal; the moments lower it by about 40 meV per atom), orthorhombic S₈ (space group Fddd) and solid I₂ (space group Cmce)."]}}, {"method": "r²SCAN, corrected for spin–orbit coupling", "program": "our DFT code", "structure_from": "r²SCAN", "spin_orbit_shift_from": {"formation energy": "r²SCAN+SOC in our DFT code"}, "values": {"formation energy": -1.875}, "vCPU_hours": 0.052, "longest_run": "Our DFT code, r²SCAN+SOC single point with band energies (6 atoms, 36 k-points, with a search for the band edges over many further k-points): 10 s on 16 vCPUs (Intel Xeon)"}], "hybrid functionals": [{"method": "B3LYP", "program": "our DFT code", "caution": "Some of these results are doubtful; see the notes after them.", "values": {"formation energy": -1.926}, "vCPU_hours": 0.84, "longest_run": "Our DFT code, B3LYP relaxation (6 atoms, 24 k-points, 20 steps): 1.9 min on 16 vCPUs (Intel Xeon)", "notes_on_the_results": {"notes": ["Its formation energy is from hcp Sc (space group P6_3/mmc, ferromagnetic in the lowest state that our search found in B3LYP, unlike the real metal), orthorhombic S₈ (space group Fddd) and solid I₂ (space group Cmce).", "Its layers, chains or molecules are all but unbound in this functional, so its volume probably depends on where the relaxation stopped."]}}, {"method": "HSE06", "program": "our DFT code", "values": {"formation energy": -1.861}, "vCPU_hours": 0.44, "longest_run": "Our DFT code, HSE06 single point with band energies (6 atoms, 64 k-points, bands at 2 k-points): 49 s on 16 vCPUs (Intel Xeon)", "notes_on_the_results": {"notes": ["Its formation energy is from hcp Sc (space group P6_3/mmc, ferromagnetic in the lowest state that our search found in HSE06, unlike the real metal; the moments lower it by about 60 meV per atom), orthorhombic S₈ (space group Fddd) and solid I₂ (space group Cmce)."]}}, {"method": "HSE06", "program": "VASP 6.6.1", "values": {"formation energy": -1.854}, "notes_on_the_results": {"notes": ["Its formation energy is from hcp Sc (space group P6_3/mmc, ferromagnetic in the lowest state that our search found in HSE06, unlike the real metal; the moments lower it by about 60 meV per atom), orthorhombic S₈ (space group Fddd) and solid I₂ (space group Cmce)."]}}, {"method": "HSE06+D3", "program": "our DFT code", "caution": "Some of these results are doubtful; see the notes after them.", "values": {"formation energy": -1.873}, "vCPU_hours": 0.32, "longest_run": "Our DFT code, HSE06+D3 relaxation (6 atoms, 32 k-points, 6 steps): 25 s on 16 vCPUs (AMD EPYC)", "notes_on_the_results": {"notes": ["Its formation energy is from hcp Sc (space group P6_3/mmc, ferromagnetic in the lowest state that our search found in HSE06+D3, unlike the real metal; the moments lower it by about 60 meV per atom), orthorhombic S₈ (space group Fddd) and solid I₂ (space group Cmce)."]}}, {"method": "HSEsol", "program": "our DFT code", "values": {"formation energy": -1.879}, "vCPU_hours": 0.75, "longest_run": "Our DFT code, HSEsol relaxation (6 atoms, 24 k-points, 8 steps): 1.9 min on 16 vCPUs (AMD EPYC)", "notes_on_the_results": {"notes": ["Its formation energy is from hcp Sc (space group P6_3/mmc, ferromagnetic in the lowest state that our search found in HSEsol, unlike the real metal), orthorhombic S₈ (space group Fddd) and solid I₂ (space group Cmce)."]}}, {"method": "PBE0", "program": "our DFT code", "values": {"formation energy": -1.87}, "vCPU_hours": 0.44, "longest_run": "Our DFT code, PBE0 single point with band energies (6 atoms, 64 k-points, bands at 2 k-points): 53 s on 16 vCPUs (Intel Xeon)", "notes_on_the_results": {"notes": ["Its formation energy is from hcp Sc (space group P6_3/mmc, ferromagnetic in the lowest state that our search found in PBE0, unlike the real metal), orthorhombic S₈ (space group Fddd) and solid I₂ (space group Cmce)."]}}, {"method": "r²SCAN0", "program": "our DFT code", "values": {"formation energy": -1.996}, "vCPU_hours": 0.28, "longest_run": "Our DFT code, r²SCAN0 single point with band energies (6 atoms, 64 k-points, bands at 4 k-points): 26 s on 16 vCPUs (Intel Xeon)", "notes_on_the_results": {"notes": ["Its formation energy is from hcp Sc (space group P6_3/mmc, ferromagnetic in the lowest state that our search found in r²SCAN0, unlike the real metal), orthorhombic S₈ (space group Fddd) and solid I₂ (space group Cmce)."]}}, {"method": "r²SCANh", "program": "our DFT code", "values": {"formation energy": -1.932}, "vCPU_hours": 0.32, "longest_run": "Our DFT code, r²SCANh relaxation (6 atoms, 24 k-points, 5 steps): 32 s on 16 vCPUs (Intel Xeon)", "notes_on_the_results": {"notes": ["Its formation energy is from hcp Sc (space group P6_3/mmc, ferromagnetic in the lowest state that our search found in r²SCANh, unlike the real metal; the moments lower it by about 75 meV per atom), orthorhombic S₈ (space group Fddd) and solid I₂ (space group Cmce)."]}}, {"method": "HSE06, corrected for spin–orbit coupling", "program": "our DFT code", "structure_from": "HSE06", "spin_orbit_shift_from": {"formation energy": "r²SCAN+SOC in our DFT code"}, "values": {"formation energy": -1.853}, "vCPU_hours": 0.26, "longest_run": "Our DFT code, HSE06+SOC single point with band energies (6 atoms, 30 k-points, bands at 1 k-point): 50 s on 16 vCPUs (AMD EPYC)", "notes_on_the_results": {"notes": ["Its formation energy is from hcp Sc (space group P6_3/mmc, ferromagnetic in the lowest state that our search found in HSE06, unlike the real metal; the moments lower it by about 60 meV per atom), orthorhombic S₈ (space group Fddd) and solid I₂ (space group Cmce)."]}}]}, "without_a_value": [{"methods": ["AM05 in VASP"], "why": "It ran, and gave no value of this that we count. Its report says: Elemental S couldn't be calculated in AM05, so there is no formation energy."}, {"methods": ["r²SCAN-L in VASP"], "why": "Our set-up doesn't run it."}, {"methods": ["OFR2 in VASP"], "why": "Our set-up doesn't run it."}], "notes_on_the_results": {"notes_on_several_methods": [{"methods": ["BLYP", "revPBE", "revPBE+D3", "rVV10", "B3LYP", "HSE06+D3"], "note": "Its relaxation moved far from the starting structure, so its bonding may differ from the real crystal's."}, {"methods": ["r²SCAN", "r²SCAN, corrected for spin–orbit coupling"], "note": "Its formation energy is from hcp Sc (space group P6_3/mmc, ferromagnetic in r²SCAN, unlike the real metal; the moments lower it by about 40 meV per atom), orthorhombic S₈ (space group Fddd) and solid I₂ (space group Cmce)."}]}}